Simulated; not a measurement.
{"material": "amorphous Ta₀.₆La₀.₄O₁.₈N₀.₂ on Si", "family": "amorphous insulators on silicon, germanium and other cubic channels", "design": {"channel": "Si", "host": "Ta", "guest": "La", "share": 0.4, "nitrogen": 0.1}, "what": "one periodic stack of amorphous Ta₀.₆La₀.₄O₁.₈N₀.₂ and Si(001), with two interfaces", "formula": "La14Ta21N9O76Si88", "method": "A stack is periodic, with two abrupt interfaces on Si(001), and has no native oxide, interlayer, hydrogen or fixed charge. The insulator has just enough extra anions to take the electrons of the faces' cut bonds. The insulator was melted and quenched between the faces by the learned potential PET-MAD, with every mass set to 25 u, under restraints that keep the channel whole, its back bonds free of anions, the anions apart and the film unpolarised. Then r²SCAN relaxed it for up to about eight steps at one k-point, with the channel's inner planes held, and lined up the two sides by the potentials at their atoms. The insulator's edges are medians over 6 cells of the glass alone, which PET-MAD quenched and r²SCAN relaxed. They are from PBE0 with 1/ε∞ of exact exchange, in one snapshot of PET-MAD's zero-point and 300 K vibrations. The channel's edges are HSE06's at r²SCAN's lattice, with the valence edge raised as spin–orbit coupling raises r²SCAN's. The code is our DFT code, but for the channel's lattice and spin–orbit shift and the glass's ε∞, which are VASP's.", "check_against_measurements": {"summary": "This method failed its check, against internal photoemission from one group on 12 channels and photoemission from seven groups on silicon. Between channels, a change in the insulator's conduction edge over the channel's valence edge was 0.68 eV off (root mean square), where 0.5 was allowed and predicting no change gives 0.70. A change of insulator was 0.69 eV off for electrons, against 0.64, and 0.87 for holes, against 0.92. Without silica, both were about twice as far off as predicting no change. Against internal photoemission, the conduction edges of insulators other than silica lay 0.5 eV too low on silicon, on average, and 0.5 eV too high on germanium. Barriers for holes were 0.7 eV too high on average, and Al₂O₃'s and HfO₂'s on silicon 0.9 to 2.3 eV too high. Nine of the alloy channels weren't compared, SiGe among them. The channel's gap, which the barrier for electrons subtracts, is unchecked, as are the density, the permittivity and the bonds.", "properties": {}}, "caveats": ["The potential feels no long-range field, and it sets where the ions near the interface end up, and so the interface's dipole. Melting eight pairs again in r²SCAN moved their mean barriers by up to 0.7 eV, and the standard errors leave that out.", "A stack has a gap if r²SCAN gives it over 0.3 eV at its one k-point. The others are averaged in, and the mean is unsound if they are the majority.", "By our own rule, a cell is partly crystallised if its cations' strongest Bragg peak is over half a perfect crystal's. Glassy ones have 0.15 to 0.4 of it, and some lie between.", "The hybrid's gaps of these glasses can miss those of real films by about 2 eV either way. Silica's is 9.9 eV against a measured 8.9 (Afanas'ev and Stesmans, 2000)."], "against_photoemission": "This very pair wasn't compared. In the check's Ta₂O₅ on Si, the barrier for holes is 0.53 eV above one group's measured value. Nitrogen moves the valence edge, and this design may miss by another amount.", "this_stack": {"electron_barrier_ev": 0.933, "hole_barrier_ev": 2.966, "r2scan_gap_at_one_k_point_ev": 1.254}, "mean_of_all_stacks": {"electron_barrier_ev": 1.221, "hole_barrier_ev": 2.673, "percent_with_a_gap": 100.0}, "partly_crystallised": false, "strongest_bragg_peak_of_the_cations": 0.244, "mean_atom_of_the_channel_faces": {"bonds_to_insulator_anions": 2.0, "bonds_to_insulator_cations": 0.0, "bonds_along_the_face": 0.0, "share_with_under_four_bonds": 0.0}, "largest_force_left_ev_angstrom": 0.344, "quench_ps": 13.8, "structure_from_learned_potential": {"lattice_angstrom": [[10.88, 0.0, 0.0], [0.0, 10.88, 0.0], [0.0, 0.0, 30.863]], "sites_fractional": [["Si", 0.0206, 0.0269, 0.4399], ["Si", 0.2492, 0.2136, 0.4429], ["Si", 0.9891, 0.4879, 0.4419], ["Si", 0.2748, 0.7975, 0.4415], ["Si", 0.4838, 0.9987, 0.4254], ["Si", 0.7759, 0.2931, 0.4451], ["Si", 0.5145, 0.5123, 0.4399], ["Si", 0.7063, 0.7087, 0.4455], ["Si", 0.1335, 0.3712, 0.4022], ["Si", 0.368, 0.1314, 0.3862], ["Si", 0.1193, 0.8774, 0.3966], ["Si", 0.3727, 0.6325, 0.4], ["Si", 0.6365, 0.3883, 0.3952], ["Si", 0.873, 0.1366, 0.4006], ["Si", 0.6284, 0.8653, 0.3974], ["Si", 0.8655, 0.6201, 0.3992], ["Si", 0.0035, 0.253, 0.3546], ["Si", 0.2421, 0.9963, 0.3495], ["Si", 0.9945, 0.7474, 0.3547], ["Si", 0.2506, 0.5015, 0.3555], ["Si", 0.5072, 0.2592, 0.3517], ["Si", 0.7529, 0.0014, 0.3553], ["Si", 0.4993, 0.7475, 0.3527], ["Si", 0.7552, 0.5038, 0.3498], ["Si", 0.125, 0.125, 0.3084], ["Si", 0.375, 0.375, 0.3084], ["Si", 0.125, 0.625, 0.3084], ["Si", 0.375, 0.875, 0.3084], ["Si", 0.625, 0.125, 0.3084], ["Si", 0.875, 0.375, 0.3084], ["Si", 0.625, 0.625, 0.3084], ["Si", 0.875, 0.875, 0.3084], ["Si", 0.0, 0.0, 0.2644], ["Si", 0.25, 0.25, 0.2644], ["Si", 0.0, 0.5, 0.2644], ["Si", 0.25, 0.75, 0.2644], ["Si", 0.5, 0.0, 0.2644], ["Si", 0.75, 0.25, 0.2644], ["Si", 0.5, 0.5, 0.2644], ["Si", 0.75, 0.75, 0.2644], ["Si", 0.125, 0.375, 0.2203], ["Si", 0.375, 0.125, 0.2203], ["Si", 0.125, 0.875, 0.2203], ["Si", 0.375, 0.625, 0.2203], ["Si", 0.625, 0.375, 0.2203], ["Si", 0.875, 0.125, 0.2203], ["Si", 0.625, 0.875, 0.2203], ["Si", 0.875, 0.625, 0.2203], ["Si", 0.0, 0.25, 0.1763], ["Si", 0.25, 0.0, 0.1763], ["Si", 0.0, 0.75, 0.1763], ["Si", 0.25, 0.5, 0.1763], ["Si", 0.5, 0.25, 0.1763], ["Si", 0.75, 0.0, 0.1763], ["Si", 0.5, 0.75, 0.1763], ["Si", 0.75, 0.5, 0.1763], ["Si", 0.125, 0.125, 0.1322], ["Si", 0.375, 0.375, 0.1322], ["Si", 0.125, 0.625, 0.1322], ["Si", 0.375, 0.875, 0.1322], ["Si", 0.625, 0.125, 0.1322], ["Si", 0.875, 0.375, 0.1322], ["Si", 0.625, 0.625, 0.1322], ["Si", 0.875, 0.875, 0.1322], ["Si", 0.9949, 0.0052, 0.0883], ["Si", 0.2447, 0.2513, 0.0881], ["Si", 0.0062, 0.4961, 0.0875], ["Si", 0.2526, 0.7468, 0.0841], ["Si", 0.4997, 0.9956, 0.0865], ["Si", 0.7468, 0.2482, 0.09], ["Si", 0.4936, 0.5054, 0.0867], ["Si", 0.7542, 0.747, 0.0898], ["Si", 0.1145, 0.3623, 0.0398], ["Si", 0.3676, 0.1251, 0.0452], ["Si", 0.116, 0.8779, 0.0454], ["Si", 0.3764, 0.62, 0.0337], ["Si", 0.6215, 0.3718, 0.0481], ["Si", 0.8611, 0.1239, 0.0436], ["Si", 0.6227, 0.8557, 0.0445], ["Si", 0.8823, 0.6245, 0.0461], ["Si", 0.9451, 0.2688, 0.9955], ["Si", 0.2428, 0.9987, 0.0024], ["Si", 0.9778, 0.7716, 0.9998], ["Si", 0.2599, 0.4593, 0.9943], ["Si", 0.4809, 0.2639, 0.0037], ["Si", 0.7578, 0.9719, 0.0027], ["Si", 0.5651, 0.6966, 0.9924], ["Si", 0.7542, 0.4943, 0.0074], ["Ta", 0.2385, 0.141, 0.6531], ["Ta", 0.5023, 0.6728, 0.533], ["La", 0.1621, 0.4359, 0.688], ["O", 0.1684, 0.9336, 0.8898], ["O", 0.8599, 0.866, 0.9864], ["La", 0.6608, 0.1963, 0.5886], ["O", 0.9379, 0.9334, 0.899], ["O", 0.3695, 0.5516, 0.7156], ["La", 0.9722, 0.3746, 0.5749], ["N", 0.4623, 0.3372, 0.763], ["O", 0.8923, 0.8564, 0.5709], ["O", 0.7732, 0.2194, 0.7898], ["O", 0.882, 0.5986, 0.7827], ["O", 0.3481, 0.8245, 0.7749], ["O", 0.1406, 0.2732, 0.6305], ["O", 0.6931, 0.6976, 0.8418], ["O", 0.3281, 0.209, 0.4902], ["N", 0.5895, 0.623, 0.4726], ["O", 0.5622, 0.7842, 0.9485], ["O", 0.9614, 0.9963, 0.4881], ["O", 0.3452, 0.9024, 0.9872], ["O", 0.4664, 0.3899, 0.466], ["O", 0.3698, 0.5574, 0.8119], ["O", 0.0024, 0.8192, 0.6979], ["O", 0.3844, 0.3697, 0.984], ["O", 0.5118, 0.1061, 0.5384], ["O", 0.4202, 0.5783, 0.9123], ["O", 0.5469, 0.6774, 0.6709], ["O", 0.9547, 0.6663, 0.8625], ["O", 0.8887, 0.3856, 0.4623], ["O", 0.6613, 0.6755, 0.5631], ["Ta", 0.9941, 0.0594, 0.5448], ["Ta", 0.6755, 0.728, 0.7083], ["O", 0.135, 0.0058, 0.6595], ["O", 0.3604, 0.3558, 0.881], ["N", 0.2228, 0.7729, 0.492], ["Ta", 0.1836, 0.623, 0.5217], ["Ta", 0.8178, 0.7228, 0.5443], ["O", 0.4336, 0.6801, 0.5931], ["La", 0.5633, 0.417, 0.9161], ["O", 0.3319, 0.1286, 0.6037], ["Ta", 0.8939, 0.9189, 0.7306], ["O", 0.6056, 0.066, 0.6399], ["O", 0.079, 0.2006, 0.5377], ["La", 0.7483, 0.7951, 0.9099], ["N", 0.217, 0.6942, 0.8767], ["La", 0.3281, 0.9876, 0.5308], ["O", 0.1498, 0.4505, 0.5487], ["O", 0.751, 0.8573, 0.6752], ["O", 0.9851, 0.4975, 0.6454], ["La", 0.3115, 0.3489, 0.5711], ["O", 0.5226, 0.3367, 0.5503], ["O", 0.5706, 0.1459, 0.7297], ["La", 0.364, 0.8208, 0.922], ["La", 0.2002, 0.8831, 0.7264], ["La", 0.0589, 0.818, 0.6224], ["N", 0.034, 0.7346, 0.9499], ["Ta", 0.3707, 0.1753, 0.7492], ["O", 0.4312, 0.0816, 0.7975], ["Ta", 0.3029, 0.7178, 0.8207], ["O", 0.7036, 0.0146, 0.9555], ["O", 0.0601, 0.5671, 0.4786], ["N", 0.1846, 0.4753, 0.9454], ["O", 0.7849, 0.5996, 0.6923], ["O", 0.7734, 0.8207, 0.759], ["La", 0.3038, 0.1614, 0.8552], ["Ta", 0.0594, 0.7813, 0.8935], ["Ta", 0.3867, 0.6393, 0.6488], ["O", 0.8527, 0.3938, 0.9814], ["O", 0.358, 0.5686, 0.5234], ["Ta", 0.2708, 0.5054, 0.8941], ["O", 0.8647, 0.1371, 0.5741], ["O", 0.1002, 0.445, 0.7636], ["O", 0.545, 0.1044, 0.4555], ["O", 0.7005, 0.3751, 0.7134], ["O", 0.082, 0.1717, 0.8677], ["Ta", 0.0455, 0.0696, 0.9153], ["O", 0.7587, 0.4863, 0.8857], ["N", 0.8141, 0.0669, 0.7122], ["O", 0.0181, 0.9922, 0.764], ["O", 0.5821, 0.6481, 0.7569], ["O", 0.2576, 0.7429, 0.6645], ["N", 0.9633, 0.2043, 0.9453], ["O", 0.1316, 0.4708, 0.8534], ["O", 0.1657, 0.0626, 0.9622], ["Ta", 0.0397, 0.5498, 0.8048], ["O", 0.9064, 0.5859, 0.5542], ["Ta", 0.593, 0.0873, 0.9109], ["O", 0.6433, 0.4501, 0.7991], ["Ta", 0.4664, 0.5157, 0.763], ["O", 0.7942, 0.7622, 0.4856], ["O", 0.1497, 0.6919, 0.5741], ["Ta", 0.8458, 0.4365, 0.6758], ["O", 0.1412, 0.6933, 0.79], ["O", 0.1429, 0.1093, 0.453], ["O", 0.1235, 0.9678, 0.5688], ["O", 0.7864, 0.3582, 0.6263], ["O", 0.9495, 0.3363, 0.7093], ["La", 0.9836, 0.2268, 0.776], ["Ta", 0.5193, 0.2392, 0.4968], ["O", 0.2931, 0.2679, 0.696], ["Ta", 0.6454, 0.288, 0.7597], ["O", 0.3737, 0.917, 0.4503], ["La", 0.5686, 0.8862, 0.8025], ["O", 0.6989, 0.264, 0.49], ["O", 0.3199, 0.4863, 0.6335], ["O", 0.2234, 0.1958, 0.7799], ["O", 0.5508, 0.2172, 0.9596], ["O", 0.6532, 0.9594, 0.8729], ["O", 0.6147, 0.224, 0.878], ["O", 0.4292, 0.0432, 0.903], ["N", 0.6615, 0.58, 0.9745], ["O", 0.5648, 0.8874, 0.7237], ["La", 0.9654, 0.4027, 0.9031], ["O", 0.4346, 0.7964, 0.8503], ["Ta", 0.6545, 0.0151, 0.6938], ["Ta", 0.7663, 0.5481, 0.8276], ["O", 0.3328, 0.0499, 0.7057], ["O", 0.9173, 0.4168, 0.8284], ["O", 0.4766, 0.8317, 0.5244]]}, "structure_after_r2scan": {"lattice_angstrom": [[10.88, 0.0, 0.0], [0.0, 10.88, 0.0], [0.0, 0.0, 30.863]], "sites_fractional": [["Si", 0.023, 0.0306, 0.4382], ["Si", 0.251, 0.2157, 0.4433], ["Si", 0.9919, 0.4895, 0.4413], ["Si", 0.2928, 0.7929, 0.4436], ["Si", 0.4854, 0.0015, 0.4261], ["Si", 0.7791, 0.2944, 0.4447], ["Si", 0.5154, 0.5092, 0.4362], ["Si", 0.7072, 0.7152, 0.4468], ["Si", 0.1366, 0.3736, 0.4019], ["Si", 0.3687, 0.1315, 0.3864], ["Si", 0.1256, 0.8735, 0.4005], ["Si", 0.3756, 0.6322, 0.3975], ["Si", 0.6411, 0.3866, 0.3941], ["Si", 0.8744, 0.1383, 0.3996], ["Si", 0.6307, 0.8696, 0.3983], ["Si", 0.8658, 0.6236, 0.4005], ["Si", 0.0053, 0.2552, 0.3541], ["Si", 0.242, 0.995, 0.3504], ["Si", 0.9972, 0.7495, 0.3556], ["Si", 0.2505, 0.5025, 0.3541], ["Si", 0.5077, 0.2589, 0.3513], ["Si", 0.7538, 0.0027, 0.3548], ["Si", 0.5035, 0.7504, 0.3522], ["Si", 0.7583, 0.5062, 0.3496], ["Si", 0.125, 0.125, 0.3084], ["Si", 0.375, 0.375, 0.3084], ["Si", 0.125, 0.625, 0.3084], ["Si", 0.375, 0.875, 0.3084], ["Si", 0.625, 0.125, 0.3084], ["Si", 0.875, 0.375, 0.3084], ["Si", 0.625, 0.625, 0.3084], ["Si", 0.875, 0.875, 0.3084], ["Si", 0.0, 0.0, 0.2644], ["Si", 0.25, 0.25, 0.2644], ["Si", 0.0, 0.5, 0.2644], ["Si", 0.25, 0.75, 0.2644], ["Si", 0.5, 0.0, 0.2644], ["Si", 0.75, 0.25, 0.2644], ["Si", 0.5, 0.5, 0.2644], ["Si", 0.75, 0.75, 0.2644], ["Si", 0.125, 0.375, 0.2203], ["Si", 0.375, 0.125, 0.2203], ["Si", 0.125, 0.875, 0.2203], ["Si", 0.375, 0.625, 0.2203], ["Si", 0.625, 0.375, 0.2203], ["Si", 0.875, 0.125, 0.2203], ["Si", 0.625, 0.875, 0.2203], ["Si", 0.875, 0.625, 0.2203], ["Si", 0.0, 0.25, 0.1763], ["Si", 0.25, 0.0, 0.1763], ["Si", 0.0, 0.75, 0.1763], ["Si", 0.25, 0.5, 0.1763], ["Si", 0.5, 0.25, 0.1763], ["Si", 0.75, 0.0, 0.1763], ["Si", 0.5, 0.75, 0.1763], ["Si", 0.75, 0.5, 0.1763], ["Si", 0.125, 0.125, 0.1322], ["Si", 0.375, 0.375, 0.1322], ["Si", 0.125, 0.625, 0.1322], ["Si", 0.375, 0.875, 0.1322], ["Si", 0.625, 0.125, 0.1322], ["Si", 0.875, 0.375, 0.1322], ["Si", 0.625, 0.625, 0.1322], ["Si", 0.875, 0.875, 0.1322], ["Si", 0.9953, 0.0047, 0.0888], ["Si", 0.2452, 0.2504, 0.0879], ["Si", 0.0066, 0.4965, 0.0876], ["Si", 0.2534, 0.7471, 0.0841], ["Si", 0.5001, 0.9952, 0.0868], ["Si", 0.7464, 0.2482, 0.0905], ["Si", 0.4935, 0.5052, 0.0868], ["Si", 0.7547, 0.7476, 0.0897], ["Si", 0.1152, 0.3633, 0.0397], ["Si", 0.3692, 0.1235, 0.0451], ["Si", 0.1165, 0.8785, 0.0457], ["Si", 0.3774, 0.6216, 0.0331], ["Si", 0.6221, 0.3718, 0.0485], ["Si", 0.8615, 0.124, 0.0445], ["Si", 0.6225, 0.8564, 0.0445], ["Si", 0.8839, 0.626, 0.0459], ["Si", 0.9447, 0.2703, 0.9973], ["Si", 0.2427, 0.9988, 0.0024], ["Si", 0.9792, 0.774, 0.9998], ["Si", 0.2619, 0.4603, 0.9946], ["Si", 0.4814, 0.2641, 0.0045], ["Si", 0.7589, 0.9721, 0.0036], ["Si", 0.5661, 0.6964, 0.9932], ["Si", 0.7551, 0.4945, 0.0085], ["Ta", 0.2337, 0.147, 0.6558], ["Ta", 0.4785, 0.6765, 0.5218], ["La", 0.1646, 0.4508, 0.6888], ["O", 0.1719, 0.942, 0.8896], ["O", 0.8609, 0.8672, 0.9868], ["La", 0.6695, 0.1962, 0.5858], ["O", 0.9399, 0.9384, 0.8988], ["O", 0.3498, 0.5489, 0.7217], ["La", 0.9725, 0.3748, 0.5815], ["N", 0.4581, 0.3362, 0.7651], ["O", 0.8436, 0.7872, 0.5862], ["O", 0.7709, 0.2212, 0.7893], ["O", 0.8838, 0.5975, 0.7826], ["O", 0.3288, 0.8533, 0.7806], ["O", 0.145, 0.287, 0.6316], ["O", 0.6986, 0.6975, 0.8414], ["O", 0.3323, 0.2172, 0.4896], ["N", 0.5793, 0.6292, 0.4676], ["O", 0.5672, 0.7844, 0.9492], ["O", 0.9603, 0.0052, 0.4863], ["O", 0.3384, 0.8969, 0.9861], ["O", 0.4721, 0.3946, 0.4669], ["O", 0.3667, 0.5606, 0.8141], ["O", 0.9889, 0.8269, 0.696], ["O", 0.3848, 0.3691, 0.9843], ["O", 0.5196, 0.1029, 0.5384], ["O", 0.4225, 0.582, 0.9136], ["O", 0.5242, 0.6925, 0.6661], ["O", 0.9623, 0.675, 0.8609], ["O", 0.8936, 0.3859, 0.4614], ["O", 0.6093, 0.6319, 0.562], ["Ta", 0.0158, 0.0862, 0.538], ["Ta", 0.6542, 0.7327, 0.706], ["O", 0.1211, 0.0199, 0.661], ["O", 0.3627, 0.3581, 0.8817], ["N", 0.2899, 0.7455, 0.4962], ["Ta", 0.1814, 0.6157, 0.5238], ["Ta", 0.7733, 0.6805, 0.5483], ["O", 0.3867, 0.7519, 0.585], ["La", 0.5672, 0.4211, 0.9181], ["O", 0.3303, 0.1273, 0.6074], ["Ta", 0.8798, 0.9221, 0.7298], ["O", 0.6002, 0.0714, 0.637], ["O", 0.106, 0.2265, 0.5384], ["La", 0.7509, 0.798, 0.909], ["N", 0.2215, 0.7028, 0.8763], ["La", 0.3645, 0.9612, 0.5418], ["O", 0.1457, 0.4636, 0.5546], ["O", 0.7359, 0.8609, 0.6742], ["O", 0.9786, 0.509, 0.648], ["La", 0.3078, 0.3433, 0.5699], ["O", 0.5232, 0.3279, 0.5515], ["O", 0.5639, 0.1489, 0.7291], ["La", 0.3728, 0.8257, 0.9205], ["La", 0.1868, 0.888, 0.7269], ["La", 0.0322, 0.8294, 0.6205], ["N", 0.0335, 0.7389, 0.9494], ["Ta", 0.3667, 0.1781, 0.751], ["O", 0.4356, 0.09, 0.7996], ["Ta", 0.3018, 0.7241, 0.8206], ["O", 0.7064, 0.016, 0.956], ["O", 0.0668, 0.5711, 0.4784], ["N", 0.1891, 0.4768, 0.9451], ["O", 0.7628, 0.6035, 0.691], ["O", 0.7583, 0.8248, 0.758], ["La", 0.3049, 0.1624, 0.8571], ["Ta", 0.0621, 0.7887, 0.8934], ["Ta", 0.3699, 0.6733, 0.6376], ["O", 0.8529, 0.3938, 0.9824], ["O", 0.3528, 0.5488, 0.533], ["Ta", 0.2754, 0.5084, 0.8939], ["O", 0.8837, 0.1459, 0.57], ["O", 0.1022, 0.4442, 0.765], ["O", 0.5492, 0.1072, 0.4556], ["O", 0.6931, 0.3775, 0.7134], ["O", 0.0823, 0.183, 0.8701], ["Ta", 0.0464, 0.0747, 0.9161], ["O", 0.7632, 0.4889, 0.8863], ["N", 0.8024, 0.0695, 0.7102], ["O", 0.0048, 0.9922, 0.7638], ["O", 0.5676, 0.6539, 0.7549], ["O", 0.2357, 0.7493, 0.6638], ["N", 0.963, 0.2052, 0.947], ["O", 0.1325, 0.477, 0.8546], ["O", 0.1678, 0.0675, 0.9623], ["Ta", 0.0421, 0.5529, 0.8054], ["O", 0.861, 0.5401, 0.5503], ["Ta", 0.5996, 0.0921, 0.9115], ["O", 0.6429, 0.4528, 0.7986], ["Ta", 0.458, 0.5156, 0.7645], ["O", 0.7825, 0.7514, 0.4918], ["O", 0.1131, 0.7072, 0.5666], ["Ta", 0.8395, 0.4422, 0.6777], ["O", 0.1427, 0.6926, 0.7876], ["O", 0.1398, 0.1172, 0.4549], ["O", 0.1114, 0.9746, 0.5673], ["O", 0.7883, 0.3538, 0.6292], ["O", 0.9445, 0.3459, 0.7116], ["La", 0.9839, 0.2374, 0.778], ["Ta", 0.5203, 0.2408, 0.4963], ["O", 0.2832, 0.2745, 0.6997], ["Ta", 0.6414, 0.2894, 0.7599], ["O", 0.3773, 0.9212, 0.4523], ["La", 0.5655, 0.8952, 0.8018], ["O", 0.7015, 0.2662, 0.4898], ["O", 0.3233, 0.5123, 0.629], ["O", 0.2198, 0.1895, 0.7827], ["O", 0.5516, 0.2177, 0.9603], ["O", 0.6558, 0.9627, 0.8726], ["O", 0.6278, 0.2301, 0.8801], ["O", 0.4353, 0.0472, 0.9033], ["N", 0.6607, 0.5787, 0.9756], ["O", 0.5499, 0.8933, 0.7222], ["La", 0.9707, 0.4002, 0.9041], ["O", 0.4459, 0.7868, 0.8482], ["Ta", 0.643, 0.0192, 0.6916], ["Ta", 0.7674, 0.5467, 0.8276], ["O", 0.3255, 0.0546, 0.7064], ["O", 0.9202, 0.4166, 0.8285], ["O", 0.5242, 0.839, 0.5223]]}, "definitions": "The barrier for holes is the channel's valence edge less the insulator's, and that for electrons is the insulator's conduction edge less the channel's. By our own rule, the glass's valence edge passes over one filled level for every 20 anions, which in oxides usually puts it 0.2 to 0.7 eV under the highest, and with nitrogen can put it further. Its conduction edge passes over up to as many empty levels that are spread over fewer than ten atoms.", "run_times": ["r²SCAN and HSE06 on the channel's crystal in our DFT code (8 atoms): 26 s on 16 vCPUs (Intel Xeon).", "melt, quench and vibrations of the glass with PET-MAD, 6 runs (96 atoms): 1,421 to 2,317 s each on 4 vCPUs (AMD EPYC).", "r²SCAN relaxation of the glass in our DFT code, 6 runs (96 atoms): 282 to 469 s each on 16 vCPUs (AMD EPYC, Intel Xeon).", "levels of the glass in our DFT code, once with HSE06 and twice with dielectric-dependent PBE0, 6 runs (96 atoms): 213 to 388 s each on 16 vCPUs (AMD EPYC).", "melt and quench of the insulator on the channel with PET-MAD, 10 runs (208 atoms): 756 to 1,163 s each on 16 vCPUs (AMD EPYC).", "r²SCAN relaxation of the stack in our DFT code, 10 runs (208 atoms): 144 to 258 s each on 16 vCPUs (AMD EPYC, Intel Xeon)."]}